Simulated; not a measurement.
{"formula": "HfSi2", "space_group": "Fddd", "property": "relaxed structure and formation energy", "method": {"name": "r²SCAN", "program": "dft", "known_error": "On alloys and other crystals with few anions or none in our tests, it missed measured formation enthalpies by 0.05 eV per atom and volumes by 1.5% on average. Its competing phases and elements may have used one too. Put on one zero, their energies agreed within 0.13 meV per atom in nine of ten, but about one magnetic run in fifty ended in another state."}, "notes": ["A learned potential took the relaxation's first steps, and DFT finished it. No distortion of lower symmetry was looked for, except any that an order of spins or orbitals brings, so the crystal may be unstable against one.", "The values with spin–orbit coupling rest on a further run, with no atom moved. All the others leave it out.", "The hull is built from a list of measured and predicted phases of these elements, in the same method. Most of those were relaxed by a learned potential and then loosely by DFT, which in a few left the potential's cell as it was.", "In our tests the cohesive energies of 22 transition metals missed by 0.4 eV per atom on average, and a compound carries its elements' errors in proportion.", "The states at the Fermi level are averaged over about 0.1 eV.", "The formation energy is relative to hcp Hf and diamond Si."], "values": {"formation_energy_eV_per_atom": -0.484, "energy_above_hull_meV_per_atom": 88, "cohesive_energy_eV_per_atom": 5.72, "band_gap_eV": 0.0, "states_at_fermi_level_per_eV_per_atom": 0.29, "unenhanced_sommerfeld_coefficient_mJ_per_K2_per_mol_of_atoms": 0.68, "density_g_per_cm3": 8.12, "volume_Å3_per_atom": 15.99, "magnetic_order": "none", "formation_energy_with_spin_orbit_eV_per_atom": -0.485, "band_gap_with_spin_orbit_eV": 0.0, "states_at_fermi_level_with_spin_orbit_per_eV_per_atom": 0.29, "dimensions_of_bonding": 3, "is_polar": false, "nearest_neighbours_Å": {"Si–Si": 2.6, "Hf–Si": 2.68}, "neighbours": {"Hf": "10 Si (4 at 2.68, 4 at 2.85 and 2 at 2.97 Å) and 4 Hf at 3.33 Å", "Si": "3 Si (2 at 2.60 and 1 at 2.66 Å) and 5 Hf (2 at 2.68, 2 at 2.85 and 1 at 2.97 Å)"}, "lowest_mixture_of_other_formulas": [{"formula": "HfSi", "space_group": "Pnma", "share_of_atoms": 0.667, "formation_energy_eV_per_atom": -0.857, "structure_is_from": "the Materials Project"}, {"formula": "Si", "share_of_atoms": 0.333}], "energy_above_that_mixture_meV_per_atom": 88}, "measured": ["Measured on HfSi2 (Cmcm): band gap 0 eV (metallic, no gap).", "Measured on HfSi2 (Cmcm): density 8.04 g/cm³.", "Measured on HfSi2 (Cmcm): density 7.98 g/cm³.", "Measured on HfSi2 (Cmcm): density 8 g/cm³.", "Measured on HfSi2 (Cmcm): volume 16.23 Å³/atom (diffraction)."], "structure": {"origin_choice": 2, "cell": {"a": 5.033, "b": 8.605, "c": 8.859}, "sites": [["Hf", "8a", 0.125, 0.125, 0.125], ["Si", "16f", 0.125, 0.4702, 0.125]], "relaxed_in": "r²SCAN", "before_relaxation": {"source": "a calculated one from the Alexandria database", "space_group": "Fddd", "origin_choice": 2, "cell": {"a": 5.046, "b": 8.611, "c": 8.932}, "sites": [["Hf", "8a", 0.125, 0.125, 0.125], ["Si", "16f", 0.125, 0.4694, 0.125]]}}, "notes_on_the_results": {"notes": ["Another structure of this formula, a measured one (COD 1538646) in space group Cmcm, lies 78 meV per atom below the crystal. That structure has a formation energy of −0.562 eV per atom and 16.2 Å³ per atom, and is listed with 6 atoms in its primitive cell. On its own mesh of k-points, that structure's gap is zero in r²SCAN.", "The relaxed crystal is itself among the listed phases, one built by analogy with a form of TiSi₂.", "No lower state came from starting with parallel spins."]}, "run_times": {"relaxation_and_ground_state": ["The learned potential PET-MAD, first guess at the structure, which DFT may not use (6 atoms): 14 s on 4 vCPUs (Intel Xeon).", "r²SCAN single point, 5 runs (6 atoms): from 6 s (7×7×7 k-mesh, light settings) to 16 s (10×10×10 k-mesh) on 4 vCPUs (AMD EPYC), summing to 52 s.", "r²SCAN relaxation (6 atoms, 432 k-points, 5 steps): 18 s on 4 vCPUs (AMD EPYC).", "r²SCAN relaxation (6 atoms, 10×10×10 k-mesh, 5 steps): 10 s on 16 vCPUs (AMD EPYC).", "r²SCAN single point with band energies (6 atoms, 8×8×8 k-mesh, bands at 367 k-points): 7 s on 16 vCPUs (AMD EPYC).", "r²SCAN single point with density of states (6 atoms, 6×6×6 k-mesh, 12×12×12 k-mesh for the density of states): 16 s on 4 vCPUs (AMD EPYC).", "r²SCAN+SOC single point with density of states (6 atoms, 6×6×6 k-mesh, 12×12×12 k-mesh for the density of states): 14 s on 16 vCPUs (AMD EPYC).", "Together these used 15 vCPU-minutes."]}}